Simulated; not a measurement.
{"formula": "V5Si3", "space_group": "I4/mcm", "property": "a structure, formation energy and energy above competing phases from up to four learned potentials", "method": {"name": "a look by learned potentials, starting from the crystal as relaxed in r²SCAN", "program": "UPET 0.3.1; MACE 0.3.16; ASE 3.30", "run_in": "the learned potential PET-OMATPES", "as_run": ["Learned potentials relaxed the crystal again, with its symmetry kept, so the structure and all values here come from their relaxations and not from DFT's. They give no moments and no gap. This is PET-OMATPES's structure."], "in_general": "Up to four learned potentials, and not DFT, relax the crystal, its elements and its likeliest competing phases: PET-MAD 1.6 and PET-OMATPES, which learned r²SCAN, and PET-OMat and MACE-MPA-0, which learned PBE. The first that suits it gives the values. None has dispersion or tells magnetic orders apart. For nine in ten dense, nonmagnetic crystals, volume was within 1% of r²SCAN's, and energy above competing phases within 25 meV per atom. ASE relaxes each structure, and our own scripts compare their energies. A gas is taken as a solid, with a fixed correction to r²SCAN's gas in the potentials that learned that functional."}, "notes": ["potential | learned from | space group | volume (Å³ per atom) | formation energy (eV per atom) | height above the lowest mixture (meV per atom) | height above the formula's lowest other listed structure (meV per atom)", "Fixed settings of the potentials' relaxations of a crystal and its competing phases, unless a run says otherwise: BFGS moves the atoms and the cell together, in steps of up to 0.15 Å, until the forces are under 0.003 eV/Å or ten energies in a row lie within 0.04 meV per atom. It stops after 300 steps, or fewer in a cell of over 20 atoms, and has then settled only if its energy moved by under 2 meV per atom in the last fifth of those steps."], "structure": {"cell": {"a": 9.351, "c": 4.697}, "sites": [["V", "4b", 0, 0.5, 0.25], ["V", "16k", 0.0745, 0.2246, 0], ["Si", "4a", 0, 0, 0.25], ["Si", "8h", 0.1659, 0.6659, 0]], "relaxed_in": "r²SCAN", "starting_structure": "a measured one from the Crystallography Open Database"}, "values": {"volume_in_a_learned_potential_at_its_own_relaxed_structure_in_Å³_per_atom": 12.83, "formation_energy_in_a_learned_potential_at_its_own_relaxed_structures_in_eV_per_atom": -0.62, "energy_above_competing_phases_in_a_learned_potential_at_its_own_relaxed_structures_in_meV_per_atom": -82}, "notes_on_the_results": {"notes": ["Learned potentials relaxed the crystal again, with its symmetry kept, so the structure and all values here come from their relaxations and not from DFT's. They give no moments and no gap. This is PET-OMATPES's structure.", "Relaxed V₅Si₃: space group I4/mcm, 16 atoms in the primitive cell, 12.83 Å³ per atom, 5.49 g/cm³", "{\"group\": \"I4/mcm\", \"cell\": {\"a\": 9.351, \"c\": 4.694}, \"sites\": [[\"V\", \"4b\", 0, 0.5, 0.25], [\"V\", \"16k\", 0.0744, 0.2246, 0], [\"Si\", \"4a\", 0, 0, 0.25], [\"Si\", \"8h\", 0.166, 0.666, 0]]}", "Neighbours: V1 has 10 V (2 at 2.35 and 8 at 2.91 Å) and 4 Si at 2.49 Å. V2 has 6 Si at 2.47 to 2.70 Å and 9 V at 2.66 to 3.13 Å. Si1 has 2 Si at 2.35 Å and 8 V at 2.50 Å. Si2 has 10 V (2 at 2.47, 4 at 2.49 and 4 at 2.70 Å).", "PET-OMATPES | r²SCAN | I4/mcm | 12.83 | −0.620 | −82 | −33", "PET-OMat | PBE | I4/mcm | 13.11 | −0.588 | −76 | −41", "MACE-MPA-0 | PBE | I4/mcm | 12.98 | −0.576 | −72 | −41", "Each potential's energies are on its own scale. It relaxed the elements too, and the listed phases that were likeliest to compete: 3 compounds of other formulas and 2 other structures of this formula. In PET-OMATPES the energy above these competing phases is −82 meV per atom, which is the height above the mixture.", "PET-MAD is left out, since it learned from calculations without spin. Given the above, the following numbers count as no result, and can be far off. PET-MAD gave a volume of 12.88 Å³ per atom, a formation energy of −0.620 eV per atom, a height of −77 meV per atom above the lowest mixture and a height of −34 meV per atom above the formula's lowest other listed structure.", "In PET-OMATPES, PET-OMat and PET-MAD, the lowest mixture is 61% V₆Si₅ (from the Materials Project, space group Ibam) and 39% V₃Si (from the Materials Project, space group Pm-3n), by atoms. In MACE-MPA-0, it is 83% V₃Si₂ (structure by analogy, space group P4/mbm) and 17% V₃Si (from the Materials Project, space group Pm-3n), by atoms. In PET-OMATPES, PET-OMat and PET-MAD, the formula's lowest other listed structure is V₅Si₃ (from the Materials Project, space group I4/mcm). In MACE-MPA-0, it is V₅Si₃ (from the Materials Project, space group P6_3/mcm).", "Relaxing the crystal took 10 steps in PET-OMATPES (from PET-OMat's result), 10 steps in PET-OMat and 8 steps in MACE-MPA-0."]}, "run_times": {"this_calculation": ["The learned potentials MACE-MPA-0, PET-MAD, PET-OMat and PET-OMATPES, relaxation in each, 10 runs: from 18 s (10 atoms) to 38 s (16 atoms) on 4 vCPUs, summing to 4.3 min."]}}